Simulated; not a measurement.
{"fragment": "WO(CH3)Cl3", "formula": "WCH3OCl3", "face": "W(110)", "about": "Part of a network of reactions for the thermal atomic layer deposition of W on itself. The slab was cut from the crystal at rev-vdW-DF2's lattice (a = 3.172 Å), and is 6.7 Å thick, with its lowest 50% of atoms held. In rev-vdW-DF2's tests of this slab with Cl, CO and an adatom, a finer k-mesh than the energies' moved an energy of adsorption by up to 0.04 eV (2.1%), a wider cell (where the site was the same) by 0.010 eV (0.5%), and more held layers by 0.02 eV (0.8%), where the percentages are of those energies' mean size.", "method": "Plane-wave PAW DFT. rev-vdW-DF2 made the structures and vibrations, from starts that learned potentials proposed, and r²SCAN+rVV10, optB88-vdW and RPBE are single points on those structures. optB88-vdW is close kin to rev-vdW-DF2, so their agreement shows little, and RPBE has no dispersion, so it binds large fragments too weakly. A star marks what is adsorbed. Each fragment is alone in its cell on a clean face, where a film that grows is crowded and rough. Energies are electronic, with no zero-point energy unless they say so. The slab is W64, with its lowest 32 atoms held, in a cell of 1.14 nm² by 25 Å, with a dipole correction. Its k-mesh is 3×3 for structures and 3×3 for energies, which are extrapolated from a Gaussian smearing of 0.2 eV. Each energy had a search for lower electronic states. rev-vdW-DF2's also tested for a magnet, and the other methods have spin only where it found one. Free molecules and solids were relaxed in rev-vdW-DF2 too, in cells and meshes of their own, and each method has one cutoff for them and the slab. Atoms count as bonded within 1.22 times the sum of their covalent radii plus 0.1 Å, and hollows of different stacking aren't told apart. Wavenumbers are with the slab held still, so by the reduced mass the stretch of a bond to one of its atoms is too low, by up to about half where that atom is much the lighter.", "search": "The learned potential PET-MAD relaxed 112 starts, which were made by docking it at random sites. It then tried 96 changes to the lowest. Another learned potential relaxed 144 more starts. DFT relaxed 5 of the proposed structures.", "known_errors": ["Against 9 binding energies of H, O and small molecules on Ru, Rh and Ir, derived from measurements, the mean absolute error was 0.33 eV (29% of the mean size) in rev-vdW-DF2, 0.49 (43%) in r²SCAN+rVV10, 0.33 (29%) in optB88-vdW and 0.29 (25%) in RPBE. In rev-vdW-DF2, all of them were too strong. RPBE's error is mostly that of NH₃ and two alkanes, which it binds too weakly or not at all. In rev-vdW-DF2, 7 differences between them of over 0.2 eV (0.61 on average) were 25% off, and 100% had the right sign. So rev-vdW-DF2 missed our pass mark (0.2 eV and 25%, with differences under 50% off and 85% right in sign). Trends between faces are barely tested. No measured case had a halogen, a precursor or a large ligand, or was on Mo or a compound.", "In all 26 whole reactions that were checked against tabulated enthalpies (of metal halides, carbonyls and RuO₄), all four methods put the way from the gaseous precursor to the film too far uphill, by a mean 1.6 to 1.9 eV a molecule (47% to 57% of the mean size). Their spread doesn't show this error, and how it's shared among the steps is unknown.", "A random 75 early fragments were searched again, about three times as hard and from another seed. In rev-vdW-DF2 that found a state over 0.1 eV lower (3% of a mean formation energy) in 6 of them, by at most 0.8 eV. The larger ones among them had had about 50 to 65 starts on PET-MAD, where later ones have 112."], "first_starts_that_became_something_else_on_PET-MAD": {"WO(CH3)Cl2* + Cl*": 49, "WO(CH3)Cl* + 2 Cl*": 32, "WO(CH3)* + 3 Cl*": 8, "W(CH3)Cl2* + Cl* + O*": 3, "others": 5}, "formation_energy_eV": {"reaction": "W(solid) + CH4(g) + 3 HCl(g) + H2O(g) → WO(CH3)Cl3* + 3 H2(g)", "rev-vdW-DF2": -4.44, "r²SCAN+rVV10": -4.87, "optB88-vdW": -4.67, "RPBE": -2.26, "range": "2.61 eV, 64% of their mean size (0.43 eV without RPBE)", "signs": "agree"}, "in_rev-vdW-DF2": {"bonded": "W to 4 W; C to 1 W; H to 1 W; Cl to 1 W (×2); O to 3 W", "bonds_to_the_slab_Å": {"W1–W(s)": [2.63, 2.85, 2.87, 3.16], "C2–W(s)": [2.47], "H4–W(s)": [2.01], "Cl7–W(s)": [2.44], "Cl8–W(s)": [2.5], "O9–W(s)": [2.07, 2.08, 2.28]}, "own_bonds_Å": {"W1–C2": 2.19, "C2–H3": 1.1, "C2–H4": 1.17, "C2–H5": 1.1, "W1–Cl6": 2.33, "W1–Cl7": 2.55, "W1–Cl8": 2.43, "W1–O9": 2.12}, "bader_charge_e": -1.75, "bader_charges_e": {"W1": 1.36, "C2": -0.43, "H3": 0.04, "H4": -0.06, "H5": 0.06, "Cl6": -0.51, "Cl7": -0.55, "Cl8": -0.54, "O9": -1.12}, "work_function_eV": {"clean": 5.02, "with_it": 5.1}, "d_band_centre_of_the_bonded_atoms_when_clean_eV": 0.0, "largest_move_of_a_slab_atom_Å": 0.21, "wavenumbers_cm-1": "36 67 72 96 124 142 161 173 205 228 252 264 275 310 327 334 446 475 518 684 805 1246 1308 1453 2201 2950 3045", "structure_Å": "W1 0.00 0.00 2.19; C2 -2.00 0.77 2.66; H3 -2.66 0.05 3.14; H4 -2.72 1.34 1.94; H5 -1.76 1.61 3.34; Cl6 1.00 1.10 3.99; Cl7 1.94 -1.62 2.59; Cl8 -1.16 -2.11 2.54; O9 -0.15 1.95 1.36; W(s) -0.95 -1.70 0.08; W(s) -1.82 0.91 0.20; W(s) 1.80 -1.62 0.15; W(s) 1.02 0.95 -0.04; W(s) -0.03 3.55 0.06"}, "doubts": ["Some of these results are doubtful; see the notes after them."], "notes_on_the_results": {"doubts": ["In DFT 4 of its 5 starts didn't stay whole, and the lowest of those became WO(CH3)Cl* + 2 Cl*, so this minimum may be a high and short-lived one, whose energy is no guide to how strongly the face binds it."]}, "run_times": ["a search for a fragment's poses with the learned potential PET-MAD (73 atoms): 746 s on 16 vCPUs (Intel Xeon).", "relaxations with a learned potential, and not DFT (73 atoms): 36 s on one shared H100.", "rev-vdW-DF2 relaxation of a slab, 6 runs (64 to 73 atoms): 78 to 2,367 s each on 16 vCPUs (AMD EPYC, Intel Xeon).", "rev-vdW-DF2 single point on a slab, with a search for lower electronic states, 3 runs (64 to 73 atoms): 122 to 491 s each on 16 vCPUs (AMD EPYC, Intel Xeon).", "r²SCAN+rVV10 single point on a slab, with a search for lower electronic states, 2 runs (64 to 73 atoms): 151 to 357 s each on 16 vCPUs (AMD EPYC, Intel Xeon).", "optB88-vdW single point on a slab, with a search for lower electronic states, 2 runs (64 to 73 atoms): 45 to 62 s each on 16 vCPUs (AMD EPYC).", "RPBE single point on a slab, with a search for lower electronic states, 2 runs (64 to 73 atoms): 29 to 139 s each on 16 vCPUs (AMD EPYC, Intel Xeon).", "rev-vdW-DF2 force constants of an adsorbate by finite differences in the DFT code, 2 runs (73 atoms): 583 to 2,204 s each on 16 vCPUs (AMD EPYC, Intel Xeon)."]}